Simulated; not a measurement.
{"formula": "C", "crystal": "diamond", "space_group": "Fd-3m", "property": "how much a point defect lowers the lattice thermal conductivity", "of": {"defect": "O on C's site", "site": "8a (0.125, 0.125, 0.125)", "charge": -2, "unpaired_electrons": 0, "guest's_distance_from_that_site_in_r²SCAN_Å": 0.44, "masses_amu": {"O": 16.0, "C": 12.0}, "1e20_per_cm3_as_percent_of_the_atoms": 0.056}, "series": ["Defects on C's site in diamond, at a charge of −2, as scatterers of heat", "O on C's site in diamond, at each charge, as a scatterer of heat", "O on C's site in different crystals, at a charge of −2, as a scatterer of heat"], "method": {"programs": "VASP 6.6.1 for the forces, phono3py 4.13 for three-phonon scattering and the Boltzmann equation, FourPhonon 1.3 for four-phonon scattering, and our own scripts for the sum over the three lowest branches, isotope scattering (by Tamura's formula), relaxations, force constants and T-matrix", "steps": ["The defect's spin and starting structure were taken from a separate search of ours in VASP, among several structures. By that search's energies in r²SCAN, set against HSE06's band edges, this is its stable charge for Fermi levels from 5.2 to 5.3 eV above the valence-band top, in a gap of 5.3 eV.", "It was relaxed in r²SCAN in supercells of 64 and 216 sites, and from r²SCAN's structure in HSE06 and in PBEsol in 64, each at that method's own lattice constants, in a uniform background charge. Since one k-point can distort a defect in the small supercell, r²SCAN relaxed it there with 4 symmetric ones, and the force that one alone then leaves was taken out of the other two methods' relaxations. Its distances and stretching constants are given for the large supercell in r²SCAN, and for the small one in the other two.", "In each of those, force constants were calculated for the guest and its first neighbours, and for any far-moved or spin-bearing atoms and their neighbours, by moves of ±0.02 Å, with symmetry used for equivalent atoms. In r²SCAN's small supercell that was done for the nearest 17 atoms, out to about the second neighbours, and every method takes the outer ones' part from there. HSE06 and PBEsol take the change from the small supercell to the large one from r²SCAN. Further out, to about 7 Å, the change in the force constants comes from the defect's strain and the pure crystal's third-order constants.", "Each phonon's rate of scattering is the T-matrix's, which holds to all orders for one defect in an endless crystal (after Mingo and others, 2010). It's averaged over the defect's orientations, multiplied by the concentration, and added to the phonon's other rates. A rate that is given for a frequency is a weighted mean over the phonons within about 12% of it, each scaled to it as the fourth power (or within about 20% and as the square, for the pure crystal's). So near a sharp resonance it can be far from the rate at that very frequency. Mass and bonds interfere, so their separate parts don't add up to the whole. A resonance here is a frequency at which one scattering channel's phase shift rises through an odd multiple of π/2, where that channel scatters as strongly as it can. It may be sharp or very broad, and is counted only if the shift goes on by at least 0.1π before it falls back. The shifts are found with the crystal's spectrum smoothed over about 0.2% of its highest frequency, so a resonance that needs a sharper feature of that spectrum, such as a flat band's edge, isn't counted. In 200 tests on coarser grids of frequencies and wavevectors, 96% gave the same result within 3%. In the others the lowest resonance moved by up to 60%, or was found on only one grid.", "The pure crystal was relaxed in each method, at 0 K and with no thermal expansion. HSE06's was relaxed in r²SCAN with the hybrid's change in the forces and stress added, as found in a supercell of 64 atoms.", "Its harmonic force constants come from moving each atom by ±0.02 Å, in r²SCAN in a supercell of 216 atoms. HSE06's and PBEsol's are those, plus the method's own difference from r²SCAN in 64 atoms. Each supercell has one k-point, away from Γ, and a cutoff of 420 eV.", "Its third- and fourth-order constants were fitted to the forces in small, randomly shaken supercells, in r²SCAN and in PBEsol. HSE06 has no fit of its own. It takes r²SCAN's, with the third order multiplied by 1.06, the ratio of the two methods' cubic forces in one shaken supercell.", "The conductivity is the lattice's alone, with three-phonon, four-phonon and natural isotope scattering, and is a mean over directions unless one is named. Relaxation times were summed over a mesh of 29,791 wavevectors, except in the three lowest branches, which our own script summed over 6,000 distinct ones that crowd towards Γ. There the three- and four-phonon rates are interpolated, with the three-phonon ones near Γ calculated on meshes two and four times as fine. For longer waves than were calculated, both are taken to fall as the square of the frequency. What the full solution of the Boltzmann equation adds to the relaxation times' result was taken from a mesh of 9,261 wavevectors, and the tunnelling between branches was added."], "known_error": "This method missed our pass mark against measurements at 300 K. For 11 impurities that give few free carriers, r²SCAN's added thermal resistivity is typically off by a factor of 1.6, either way, where the mark was 1.5. The worst three are off by 2.5 to 3, and the conductivity itself typically by 22%. Of 21 pairs of their samples that differ clearly, 15 are in the right order. A twelfth impurity gave no result. It's much worse for dopants that give free carriers. For five in Si, 3C-SiC and GaN, the measured added resistivity is typically four times r²SCAN's, and can be far more, probably because the carriers' own scattering is left out. So these values aren't those of a crystal with that many free carriers. The change in the force constants is cut off beyond the nearest atoms, in every method alike. Against r²SCAN's own forces for a frozen sound wave, on ten dopants, that put the bonds' part of the scattering off by about 10% in the middle of the acoustic band, and by a typical factor of 1.5 (2.7 at worst) at the lowest frequencies tested, either way. Against published calculations of 12 defects, r²SCAN's added resistivity is within 40% for nine. For three shallow dopants it's about two to four times smaller than theirs, which we haven't explained."}, "results": {"r²SCAN": {"mean_conductivity_at_300_K_without_free_carriers_W_per_m_K": {"pure": 2250, "1e17 per cm³": 2240, "1e18 per cm³": 2110, "1e19 per cm³": 1470, "1e20 per cm³": 603, "1e21 per cm³": 227}, "defects_per_cm3_that_lower_it_by": {"a tenth": 1.7e+18, "half": 2.2e+19}, "with_1e20_defects_per_cm3": {"fall_at_300_K_percent": 73, "added_thermal_resistivity_at_300_K_m_K_per_kW": 1.2, "conductivity_at_300_K_with_part_of_the_scattering_W_per_m_K": {"the change of mass alone": 1900, "the change of the bonds alone": 633}, "other_conductivities_W_per_m_K": {"at 200 K": {"pure": 4770, "with_defects": 1220}, "at 400 K": {"pure": 1540, "with_defects": 480}, "at 600 K": {"pure": 964, "with_defects": 402}, "with boundaries that limit free paths to 20 nm, at 300 K": {"pure": 77.9, "with_defects": 60.9}, "with boundaries that limit free paths to 100 nm, at 300 K": {"pure": 314, "with_defects": 157}, "with boundaries that limit free paths to 1000 nm, at 300 K": {"pure": 1220, "with_defects": 307}}, "below_which_half_of_the_heat_is_carried_by_relaxation_times_at_300_K": {"frequency_THz": {"pure": 14}, "free_path_nm": {"pure": 500}}, "mean_scattering_rates_of_phonons_at_300_K_per_ns": {"4 THz": {"by_the_defects": 0.5, "by_their_mass_alone": 0.0048, "by_their_bonds_alone": 0.48, "in_the_pure_crystal": 4.3}, "6 THz": {"by_the_defects": 3.4, "by_their_mass_alone": 0.026, "by_their_bonds_alone": 3.0, "in_the_pure_crystal": 8.7}, "8 THz": {"by_the_defects": 87, "by_their_mass_alone": 0.091, "by_their_bonds_alone": 16, "in_the_pure_crystal": 13}, "12 THz": {"by_the_defects": 180, "by_their_mass_alone": 0.64, "by_their_bonds_alone": 140, "in_the_pure_crystal": 19}, "16 THz": {"by_the_defects": 150, "by_their_mass_alone": 4.0, "by_their_bonds_alone": 160, "in_the_pure_crystal": 21}, "24 THz": {"by_the_defects": 120, "by_their_mass_alone": 10, "by_their_bonds_alone": 110, "in_the_pure_crystal": 40}}}, "lowest_resonance": {"frequency_THz": 8.4}, "the_guest's_neighbours": [{"to": "2 C", "distance_Å": 1.37, "stretching_constant_eV_per_Å2": 20.6}, {"to": "2 C", "distance_Å": 2.12, "stretching_constant_eV_per_Å2": 9.9}], "C's_neighbours_in_the_pure_crystal": [{"to": "4 C", "distance_Å": 1.54, "stretching_constant_eV_per_Å2": 13.8}], "principal_stiffnesses_against_moving_that_atom_alone_eV_per_Å2": {"O": [10.7, 29.0, 53.5], "C in the pure crystal": [46.2, 46.2, 46.2]}}, "HSE06": {"mean_conductivity_at_300_K_without_free_carriers_W_per_m_K": {"pure": 2510, "1e17 per cm³": 2490, "1e18 per cm³": 2350, "1e19 per cm³": 1630, "1e20 per cm³": 668, "1e21 per cm³": 248}, "defects_per_cm3_that_lower_it_by": {"a tenth": 1.6e+18, "half": 2.2e+19}, "with_1e20_defects_per_cm3": {"fall_at_300_K_percent": 73, "added_thermal_resistivity_at_300_K_m_K_per_kW": 1.1, "conductivity_at_300_K_with_part_of_the_scattering_W_per_m_K": {"the change of mass alone": 2130, "the change of the bonds alone": 702}, "other_conductivities_W_per_m_K": {"at 200 K": {"pure": 5440, "with_defects": 1340}, "at 400 K": {"pure": 1700, "with_defects": 528}, "at 600 K": {"pure": 1060, "with_defects": 443}, "with boundaries that limit free paths to 20 nm, at 300 K": {"pure": 79.3, "with_defects": 62.4}, "with boundaries that limit free paths to 100 nm, at 300 K": {"pure": 323, "with_defects": 162}, "with boundaries that limit free paths to 1000 nm, at 300 K": {"pure": 1300, "with_defects": 320}}, "below_which_half_of_the_heat_is_carried_by_relaxation_times_at_300_K": {"frequency_THz": {"pure": 14}, "free_path_nm": {"pure": 580}}, "mean_scattering_rates_of_phonons_at_300_K_per_ns": {"4 THz": {"by_the_defects": 0.51, "by_their_mass_alone": 0.0045, "by_their_bonds_alone": 0.49, "in_the_pure_crystal": 3.3}, "6 THz": {"by_the_defects": 3.5, "by_their_mass_alone": 0.025, "by_their_bonds_alone": 3.1, "in_the_pure_crystal": 6.9}, "8 THz": {"by_the_defects": 110, "by_their_mass_alone": 0.085, "by_their_bonds_alone": 19, "in_the_pure_crystal": 11}, "12 THz": {"by_the_defects": 180, "by_their_mass_alone": 0.6, "by_their_bonds_alone": 140, "in_the_pure_crystal": 17}, "16 THz": {"by_the_defects": 150, "by_their_mass_alone": 3.7, "by_their_bonds_alone": 160, "in_the_pure_crystal": 19}, "24 THz": {"by_the_defects": 120, "by_their_mass_alone": 10, "by_their_bonds_alone": 110, "in_the_pure_crystal": 38}}}, "lowest_resonance": {"frequency_THz": 8.2}, "the_guest's_neighbours": [{"to": "2 C", "distance_Å": 1.36, "stretching_constant_eV_per_Å2": 25.8}, {"to": "2 C", "distance_Å": 2.11, "stretching_constant_eV_per_Å2": 11.4}], "C's_neighbours_in_the_pure_crystal": [{"to": "4 C", "distance_Å": 1.53, "stretching_constant_eV_per_Å2": 15.6}], "principal_stiffnesses_against_moving_that_atom_alone_eV_per_Å2": {"O": [11.0, 30.8, 61.1], "C in the pure crystal": [48.9, 48.9, 48.9]}}, "PBEsol": {"mean_conductivity_at_300_K_without_free_carriers_W_per_m_K": {"pure": 2220, "1e17 per cm³": 2210, "1e18 per cm³": 2090, "1e19 per cm³": 1470, "1e20 per cm³": 605, "1e21 per cm³": 224}, "defects_per_cm3_that_lower_it_by": {"a tenth": 1.8e+18, "half": 2.4e+19}, "with_1e20_defects_per_cm3": {"fall_at_300_K_percent": 73, "added_thermal_resistivity_at_300_K_m_K_per_kW": 1.2, "conductivity_at_300_K_with_part_of_the_scattering_W_per_m_K": {"the change of mass alone": 1890, "the change of the bonds alone": 638}, "other_conductivities_W_per_m_K": {"at 200 K": {"pure": 4770, "with_defects": 1210}, "at 400 K": {"pure": 1510, "with_defects": 484}, "at 600 K": {"pure": 934, "with_defects": 404}, "with boundaries that limit free paths to 20 nm, at 300 K": {"pure": 79.5, "with_defects": 62.5}, "with boundaries that limit free paths to 100 nm, at 300 K": {"pure": 319, "with_defects": 161}, "with boundaries that limit free paths to 1000 nm, at 300 K": {"pure": 1210, "with_defects": 311}}, "below_which_half_of_the_heat_is_carried_by_relaxation_times_at_300_K": {"frequency_THz": {"pure": 14}, "free_path_nm": {"pure": 490}}, "mean_scattering_rates_of_phonons_at_300_K_per_ns": {"4 THz": {"by_the_defects": 0.54, "by_their_mass_alone": 0.0051, "by_their_bonds_alone": 0.51, "in_the_pure_crystal": 4.1}, "6 THz": {"by_the_defects": 4.0, "by_their_mass_alone": 0.028, "by_their_bonds_alone": 3.2, "in_the_pure_crystal": 8.2}, "8 THz": {"by_the_defects": 140, "by_their_mass_alone": 0.097, "by_their_bonds_alone": 44, "in_the_pure_crystal": 13}, "12 THz": {"by_the_defects": 190, "by_their_mass_alone": 0.71, "by_their_bonds_alone": 150, "in_the_pure_crystal": 19}, "16 THz": {"by_the_defects": 140, "by_their_mass_alone": 4.5, "by_their_bonds_alone": 140, "in_the_pure_crystal": 22}, "24 THz": {"by_the_defects": 120, "by_their_mass_alone": 9.6, "by_their_bonds_alone": 110, "in_the_pure_crystal": 42}}}, "lowest_resonance": {"frequency_THz": 7.8}, "the_guest's_neighbours": [{"to": "2 C", "distance_Å": 1.37, "stretching_constant_eV_per_Å2": 20.2}, {"to": "2 C", "distance_Å": 2.1, "stretching_constant_eV_per_Å2": 9.7}], "C's_neighbours_in_the_pure_crystal": [{"to": "4 C", "distance_Å": 1.54, "stretching_constant_eV_per_Å2": 14.2}], "principal_stiffnesses_against_moving_that_atom_alone_eV_per_Å2": {"O": [9.4, 27.1, 51.2], "C in the pure crystal": [45.1, 45.1, 45.1]}}}, "agreement": "At 300 K, 1e20 of these defects per cm³ lower the mean conductivity by 73% in r²SCAN, 73% in HSE06 and 73% in PBEsol. So the methods agree closely on the added resistivity, whose largest value is 1.10 times the smallest. Beside that of the C that it replaces, the guest's mean stiffness is 33% lower in r²SCAN, 30% lower in HSE06 and 35% lower in PBEsol. In every method the change of the bonds alone scatters more than that of mass. The lowest resonance is at 8.4 THz in r²SCAN, 8.2 THz in HSE06 and 7.8 THz in PBEsol.", "structure": {"host": {"cell_in_Å": {"r²SCAN": {"a": 3.561}, "HSE06": {"a": 3.543}, "PBEsol": {"a": 3.555}}, "sites_in_r²SCAN": [["C", "8a", 0.125, 0.125, 0.125]], "origin_choice": 2, "starting_structure": "a measured one from the Crystallography Open Database"}, "the_guest's_place_in_r²SCAN_as_fractions_of_the_cell": [0.001, 0.124, 0.124], "nearby_atoms_in_r²SCAN_in_Å_from_the_guest_with_x_along_a_and_y_in_the_plane_of_a_and_b": [["O", 0.0, 0.0, 0.0], ["C", -0.59, -0.87, -0.87], ["C", -0.58, 0.88, 0.88], ["C", 1.51, -1.04, 1.06], ["C", 1.51, 1.06, -1.04], ["C", -1.39, -1.8, 0.01], ["C", -1.39, 0.01, -1.8], ["C", -1.39, 0.0, 1.81], ["C", -1.39, 1.81, 0.0], ["C", 0.44, -1.73, -1.73], ["C", 0.44, 1.74, 1.74], ["C", 0.48, 1.79, -1.78], ["C", 0.48, -1.78, 1.79], ["C", -2.26, -0.9, 0.9], ["C", -2.26, 0.9, -0.9]]}, "notes": {"on all the methods": ["These values are for this defect alone, spread at random, with no clusters or precipitates. The higher concentrations may be far more than the crystal can dissolve.", "A charged defect comes with free carriers or with other defects that balance its charge, and their own scattering is left out, as is any heat that carriers conduct. For a shallow dopant, the free carriers can scatter more than the dopant does.", "Spin–orbit coupling is left out.", "In r²SCAN, the added resistivity at 1e20 per cm³ changes by 0.88% without the finest mesh of wavevectors, by relaxation times, and by 3.8% if the second neighbours' own force constants come from the strain alone.", "In the small supercell, one k-point leaves a force of up to 0.48 eV/Å in r²SCAN on the structure that was relaxed with several. So the defect feels its periodic images strongly there, and the other methods' differences from r²SCAN are less sure.", "The pure crystal's own force constants and scattering rates were calculated once beforehand, in 65 core-hours, which the runs below leave out.", "VASP prints its BRMIX warning once in a charged cell's first, rough run, since that starts from neutral atoms' density. That one is harmless."]}, "run_times": ["r²SCAN relaxation in VASP (64 atoms): 206 s on 32 vCPUs (Intel Xeon).", "r²SCAN relaxation in VASP, 2 runs (64 to 216 atoms): 25 to 609 s each on 16 vCPUs (Intel Xeon).", "r²SCAN force constants in VASP, 3 runs (64 to 216 atoms): 708 to 1,062 s each on 16 vCPUs (AMD EPYC).", "the change in the force constants, and the supercell's stability, 4 runs: 2 s each on 4 vCPUs (AMD EPYC).", "the change in the force constants, matched between the supercells, 3 runs: 1 to 2 s each on 4 vCPUs (Intel Xeon).", "the T-matrix, and the Boltzmann equation in phono3py, 3 runs: 314 to 511 s each on 16 vCPUs (AMD EPYC, Intel Xeon).", "the scattering's phase shifts, for any resonances, 3 runs: 84 to 100 s each on 16 vCPUs (AMD EPYC, Intel Xeon).", "HSE06 relaxation in VASP (64 atoms): 137 s on 16 vCPUs (AMD EPYC).", "HSE06 force constants in VASP (64 atoms): 552 s on 16 vCPUs (AMD EPYC).", "PBEsol relaxation in VASP (64 atoms): 26 s on 16 vCPUs (Intel Xeon).", "PBEsol force constants in VASP (64 atoms): 107 s on 16 vCPUs (AMD EPYC)."]}